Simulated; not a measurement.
{"subject": "A step of wet etching: the Si–O bond of SiH(GeH₃)₂–OH, attacked in water by HF with H₃O⁺, with 3 further water molecules", "context": "The cluster is a free molecule that stands for one site of SiGe, with no lattice to hold it. The etchant is met in acidified HF. Clusters and etchants are crossed systematically, so this needn't be a workable etch, and one step's rate isn't a film's etch rate.", "cluster_smiles": "[GeH3][SiH:1]([GeH3])[OH:2]", "etchant_smiles": "[FH:3].[OH3+]", "numbered_atoms": "1 is the centre, 2 leaves it, and 3 or an atom like it attacks. Protons on N, O, S and halogens are free to move, so the names are of the starting forms.", "total_charge": 1, "method": {"search": "A learned potential (OrbMol-v2), with a correction for the solvent that we fitted to DFT, searched at random for the complexes, intermediates and saddles, with protons passing directly or by way of the other molecules. It kept only paths on which the named etchant breaks the named bond, though a water may bind the centre too, and which leave the cluster's other bonds whole. So an attack by another of the molecules, on another bond or on a capping group may be faster. Most of that search ran on a quicker network that we taught to copy the potential, which then refined the lowest. All structures are closed shells, so no path by way of radicals, or of the solid's own electrons and holes, was searched.", "structures_and_vibrations": "B3LYP-D4 in PySCF, in a C-PCM continuum of water with SMD's radii (but at least 2 Å for metals), then converged the lowest candidates, followed each saddle downhill to both its ends by relaxations in short steps, and gave the vibrations, by differences of its forces. Its basis is def2-SVP on H to F, and def2-TZVP on heavier atoms without the main groups' f functions, with diffuse functions on N, chalcogens and halogens. Every structure, vibration and energy here is from DFT or beyond. ", "energies": "Final energies are single points by PySCF, in the def2-TZVPD basis with density fitting, in SMD's continuum of water at 25 °C, with SMD18's radii for Br and I and at least 2 Å for each metal. Elements past Kr have def2's scalar-relativistic core potentials, and there is no other relativity, no spin–orbit coupling and no counterpoise correction. The second continuum is C-PCM, with 1.2 times the van der Waals radii (1.32 Å for H, and at least 2.4 Å for metals) and no surface tensions. The values in a vacuum are on the same structures. There most ions with two or more negative charges don't bind their last electrons, which only the basis holds in. CCSD(T) is a composite estimate of its basis limit in a vacuum, with ωB97M-V's solvation energy added: Hartree–Fock in quadruple zeta, MP2's correlation extrapolated from triple and quadruple zeta (both by PySCF), and Psi4's DLPNO-CCSD(T) less its local MP2 in triple zeta, with its normal cut-offs, but for a tight one on pairs and looser ones on triples. The bases are jun-cc-pV(n+d)Z for H, B to F and Al to Cl, cc-pwCVnZ for the d block, and aug-cc-pwCVnZ less its highest diffuse shell for the heavier p block, with core potentials from Cu on. The d block's outer cores and the heavier p block's d shells are correlated, and other cores are frozen. On 14 small reactions of ours, the local approximation was 0.014 eV (0.6% of their mean size) from canonical CCSD(T) on average, and at most 0.04 eV (3%), and bound every complex a little too weakly.", "charges_and_bond_orders": "Charges, Wiberg's bond orders (both in intrinsic atomic orbitals) and frontier levels are ωB97M-V's in SMD. Atoms are numbered by their lines in that point's own structure, and angles are in degrees.", "free_energies": "A free energy adds to each method's energy the zero-point and thermal terms of a rigid rotor and harmonic oscillator, with Grimme's free-rotor entropy for soft modes, at 1 mol/L. Each state is the lowest arrangement that was found for it, with no symmetry number or entropy of conformers, so values are for one bond. Changes of conformer and of hydrogen bonds, the moves of protons away from an intermediate's centre or within the reactants' and products' complexes, and a metal's uptake of water are all taken to be fast.", "barriers_and_rates": "The barrier is the largest rise in free energy along the path, from the separate reactants, their complex, or any intermediate that is reached before that rise's top. B3LYP-D4, with estimated thermal terms, judges which minima off the path are so reached. But where such a minimum seemed deep enough to raise the barrier, and its way in lay within about 30 kJ/mol of that top, ωB97M-V at 25 °C settles it for all methods. Every method's barrier is along the path that is lowest by ωB97M-V, which needn't be its own lowest. Rates are Eyring's, with no tunnelling or recrossing. The continuum is that of pure water at 25 °C at every temperature, which is a rough stand-in for a hot or concentrated bath, and its own entropy is counted in the energy. Bringing molecules together costs a gas's entropy here, so a barrier from the separate reactants probably grows too fast with temperature, by roughly 15 kJ/mol in 100 K, and these rates give no reliable activation energy."}, "known_errors": "These calculations missed their check against measurements, in every method. On 31 measured rates of molecules in water, ωB97M-V's barriers are 13 kJ/mol (17%) off on average, which is over a hundredfold in rate. It orders 49 of 53 clearly different pairs of molecules' rates rightly, but its differences are about as far off as the measured ones are large. Against 19 etch rates of Si, Ge and their compounds, each taken as one site's barrier, it's 27 kJ/mol (30%) off, and orders only 16 of 21 clear pairs rightly, so it doesn't predict selectivities. Its 22 activation energies are 30 kJ/mol (51%) too low on average. No molecule tested an oxidation, fluoride's attack on Si, or any bond of Si or Ge but Si–O, and nothing tested HfO₂, ZrO₂, a low-k film or any III–V compound but AlN. For Si–O bonds, ωB97M-V's barriers are 13 kJ/mol (19%) too high on average for four methylsiloxanes with H₃O⁺ and OH⁻, but 30 (30%) too low against six etch rates of silica. In our own tests, three new searches in place of the one, with an earlier and less thorough way of following them up, moved 102 barriers by 4 kJ/mol (6%) on average, 13 of them by over 10, and by at most 26. Converging and vibrating the structures again in a triple-zeta basis on every atom moved 21 smaller cases' barriers by 1.2 kJ/mol (1.4%) on average, and by at most 4. The forces leave out the grid's response. Adding it, on a finer grid, moved 34 structures' free energies by 0.3 kJ/mol on average (0.4% of a typical barrier), and by at most 3.", "separate_reactants": {"about": "The zero of every level is the cluster alone at 1 mol/L, and the etchant together with its waters at 1 mol/L, each in the continuum. That leaves out the coming together of HF and H₃O⁺ from a dilute bath, whose free energy is +21 kJ/mol by ωB97M-V at 1 mol/L, from three waters round each.", "cluster": {"centre": "Si2", "centre's_charge": 0.78, "centre's_neighbours": [{"atoms": "Si2–O1", "group": "OH, which leaves", "length_ang": 1.675, "bond_order": 0.74, "charge": -0.91, "hydrogen_bonds_accepted": 0}, {"atoms": "Si2–Ge3", "group": "GeH₃", "length_ang": 2.397, "bond_order": 0.95, "charge": 0.18, "angle_from_the_leaving_atom": 112}, {"atoms": "Si2–Ge4", "group": "GeH₃", "length_ang": 2.397, "bond_order": 0.95, "charge": 0.18, "angle_from_the_leaving_atom": 111}, {"atoms": "Si2–H6", "group": "H", "length_ang": 1.485, "bond_order": 0.93, "charge": -0.14, "angle_from_the_leaving_atom": 104}], "highest_filled_eV": -9.087, "lowest_empty_eV": 0.9}, "etchant_with_its_waters": {"molecules": "HF + H₃O⁺ + 3 H₂O", "highest_filled_eV": -12.274, "imaginary_modes_counted_as_real_per_cm": ["30i"]}}, "mechanism": "associative: the centre takes a new group, and the bond breaks afterwards", "lowest_path_found": [{"point": "the reactants' complex", "molecules": "Ge₂SiH₈O + HF + H₃O⁺ + 3 H₂O", "free_energy_at_25_C_kJ_per_mol": {"ωB97M-V": 17.5, "PBE0-D3(BJ)": 12.5, "r²SCAN-D4": 18.6, "LC-ωPBE-D3(BJ)": 16.2, "ωB97M-V in C-PCM": 27.5}, "energy_without_thermal_terms_by_ωB97M-V_kJ_per_mol": -40.9, "centre": "Si2", "centre's_charge": 0.74, "centre's_neighbours": [{"atoms": "Si2–O4", "group": "OH, which leaves", "length_ang": 1.685, "bond_order": 0.71, "charge": -0.86, "hydrogen_bonds_accepted": 1}, {"atoms": "Si2–Ge1", "group": "GeH₃", "length_ang": 2.39, "bond_order": 0.98, "charge": 0.23, "angle_from_the_leaving_atom": 107}, {"atoms": "Si2–Ge3", "group": "GeH₃", "length_ang": 2.397, "bond_order": 0.95, "charge": 0.19, "angle_from_the_leaving_atom": 111}, {"atoms": "Si2–H13", "group": "H", "length_ang": 1.489, "bond_order": 0.92, "charge": -0.14, "angle_from_the_leaving_atom": 108}], "imaginary_modes_counted_as_real_per_cm": ["69i"]}, {"point": "saddle 1", "what": "Between the two ends of its descents, Si2–F5 forms, H17 moves from O7 to O4, H19 moves from O6 to O8 and H20 moves from F5 to O6.", "unstable_mode_per_cm": "181i", "that_mode_mostly_changes": ["O7–H17", "Si2–F5", "O6–H20", "F5–H20", "O4–H17"], "free_energy_at_25_C_kJ_per_mol": {"ωB97M-V": 43.8, "PBE0-D3(BJ)": 47.6, "r²SCAN-D4": 48.3, "LC-ωPBE-D3(BJ)": 44.1, "ωB97M-V in C-PCM": 47.5}, "energy_without_thermal_terms_by_ωB97M-V_kJ_per_mol": -10.6, "centre": "Si2", "centre's_charge": 0.68, "centre's_neighbours": [{"atoms": "Si2–O4", "group": "OH₂, which leaves", "length_ang": 1.811, "bond_order": 0.52, "charge": -0.73, "hydrogen_bonds_accepted": 0}, {"atoms": "Si2–Ge1", "group": "GeH₃", "length_ang": 2.386, "bond_order": 0.98, "charge": 0.26, "angle_from_the_leaving_atom": 101}, {"atoms": "Si2–Ge3", "group": "GeH₃", "length_ang": 2.39, "bond_order": 0.97, "charge": 0.22, "angle_from_the_leaving_atom": 102}, {"atoms": "Si2–F5", "group": "FH", "length_ang": 2.361, "bond_order": 0.14, "charge": -0.57, "hydrogen_bonds_accepted": 0, "angle_from_the_leaving_atom": 173}, {"atoms": "Si2–H13", "group": "H", "length_ang": 1.473, "bond_order": 0.94, "charge": -0.12, "angle_from_the_leaving_atom": 94}], "other_changing_bonds": [{"atoms": "O4–H17", "length_ang": 1.115, "bond_order": 0.51}, {"atoms": "F5–H20", "length_ang": 1.107, "bond_order": 0.44}, {"atoms": "O6–H20", "length_ang": 1.246, "bond_order": 0.38}, {"atoms": "O7–H17", "length_ang": 1.323, "bond_order": 0.32}], "other_imaginary_modes_counted_as_real_per_cm": ["12i"]}, {"point": "intermediate 1", "what": "an adduct", "molecules": "Ge₂SiH₉OF + H₃O⁺ + 3 H₂O", "free_energy_at_25_C_kJ_per_mol": {"ωB97M-V": 11.3, "PBE0-D3(BJ)": 22.6, "r²SCAN-D4": 22.9, "LC-ωPBE-D3(BJ)": 17.3, "ωB97M-V in C-PCM": 21.4}, "energy_without_thermal_terms_by_ωB97M-V_kJ_per_mol": -54.7, "centre": "Si2", "centre's_charge": 0.76, "centre's_neighbours": [{"atoms": "Si2–O4", "group": "OH₂, which leaves", "length_ang": 2.45, "bond_order": 0.17, "charge": -0.75, "hydrogen_bonds_accepted": 0}, {"atoms": "Si2–Ge1", "group": "GeH₃", "length_ang": 2.393, "bond_order": 0.97, "charge": 0.21, "angle_from_the_leaving_atom": 82}, {"atoms": "Si2–Ge3", "group": "GeH₃", "length_ang": 2.395, "bond_order": 0.97, "charge": 0.21, "angle_from_the_leaving_atom": 82}, {"atoms": "Si2–F5", "group": "F", "length_ang": 1.706, "bond_order": 0.5, "charge": -0.61, "hydrogen_bonds_accepted": 1, "angle_from_the_leaving_atom": 177}, {"atoms": "Si2–H13", "group": "H", "length_ang": 1.479, "bond_order": 0.93, "charge": -0.14, "angle_from_the_leaving_atom": 78}]}, {"point": "held point 1", "what": "No clearly lower saddle was found for this part, in which Si2–O4 breaks. So B3LYP-D4 held that bond at one length, from which it parts by itself, starting from an arrangement that the learned potential had searched for. All of that scan lies under a minimum with the bond whole, in another arrangement, so this is that minimum, with the bond held. Any barrier between the two arrangements isn't counted.", "scan's_lengths_ang": [2.46], "scan's_B3LYP-D4_energies_above_a_minimum_with_the_bond_whole_kJ_per_mol": [-11.0], "free_energy_at_25_C_kJ_per_mol": {"ωB97M-V": 12.1, "PBE0-D3(BJ)": 23.3, "r²SCAN-D4": 23.7, "LC-ωPBE-D3(BJ)": 18.1, "ωB97M-V in C-PCM": 22.2}, "energy_without_thermal_terms_by_ωB97M-V_kJ_per_mol": -54.7, "centre": "Si2", "centre's_charge": 0.76, "centre's_neighbours": [{"atoms": "Si2–O4", "group": "OH₂, which leaves", "length_ang": 2.45, "bond_order": 0.17, "charge": -0.75, "hydrogen_bonds_accepted": 0}, {"atoms": "Si2–Ge1", "group": "GeH₃", "length_ang": 2.393, "bond_order": 0.97, "charge": 0.21, "angle_from_the_leaving_atom": 82}, {"atoms": "Si2–Ge3", "group": "GeH₃", "length_ang": 2.395, "bond_order": 0.97, "charge": 0.21, "angle_from_the_leaving_atom": 82}, {"atoms": "Si2–F5", "group": "F", "length_ang": 1.706, "bond_order": 0.5, "charge": -0.61, "hydrogen_bonds_accepted": 1, "angle_from_the_leaving_atom": 177}, {"atoms": "Si2–H13", "group": "H", "length_ang": 1.479, "bond_order": 0.93, "charge": -0.14, "angle_from_the_leaving_atom": 78}]}, {"point": "the products' complex", "molecules": "Ge₂SiH₇F + H₃O⁺ + 4 H₂O", "free_energy_at_25_C_kJ_per_mol": {"ωB97M-V": 0.2, "PBE0-D3(BJ)": 8.5, "r²SCAN-D4": 10.5, "LC-ωPBE-D3(BJ)": 5.7, "ωB97M-V in C-PCM": 6.8}, "energy_without_thermal_terms_by_ωB97M-V_kJ_per_mol": -64.8, "centre": "Si2", "centre's_charge": 0.8, "centre's_neighbours": [{"atoms": "Si2–O4", "group": "OH₂, which leaves", "length_ang": 2.801, "bond_order": 0.07, "charge": -0.7, "hydrogen_bonds_accepted": 1}, {"atoms": "Si2–Ge1", "group": "GeH₃", "length_ang": 2.398, "bond_order": 0.96, "charge": 0.2}, {"atoms": "Si2–Ge3", "group": "GeH₃", "length_ang": 2.394, "bond_order": 0.97, "charge": 0.21}, {"atoms": "Si2–F5", "group": "F", "length_ang": 1.661, "bond_order": 0.57, "charge": -0.61, "hydrogen_bonds_accepted": 0}, {"atoms": "Si2–H13", "group": "H", "length_ang": 1.48, "bond_order": 0.92, "charge": -0.15}], "imaginary_modes_counted_as_real_per_cm": ["56i"]}], "barrier": {"at_25_C_kJ_per_mol": {"ωB97M-V": 43.8, "PBE0-D3(BJ)": 47.6, "r²SCAN-D4": 48.3, "LC-ωPBE-D3(BJ)": 44.1}, "range_over_the_methods_kJ_per_mol": 4.5, "that_range_as_percent_of_ωB97M-V's_barrier": 10, "by_ωB97M-V_it_runs": "from the separate reactants to saddle 1", "its_parts_by_ωB97M-V_kJ_per_mol": {"energy_in_a_vacuum": -40.8, "the_continuum": 30.2, "zero_point_energy": 3.0, "thermal_enthalpy": 2.0, "minus_T_times_entropy": 49.4}, "the_same_rise_by_the_structures'_B3LYP-D4_kJ_per_mol": 49.3}, "rates": [{"celsius": 25, "barrier_by_ωB97M-V_kJ_per_mol": 43.8, "log10_of_the_rate_per_second_with_1_mol_per_L_of_etchant_with_its_parts_together": {"ωB97M-V": 5.1, "PBE0-D3(BJ)": 4.5, "r²SCAN-D4": 4.3, "LC-ωPBE-D3(BJ)": 5.1, "ωB97M-V in C-PCM": 4.5}}, {"celsius": 80, "barrier_by_ωB97M-V_kJ_per_mol": 53.5, "log10_of_the_rate_per_second_with_1_mol_per_L_of_etchant_with_its_parts_together": {"ωB97M-V": 4.9, "PBE0-D3(BJ)": 4.4, "r²SCAN-D4": 4.3, "LC-ωPBE-D3(BJ)": 4.9, "ωB97M-V in C-PCM": 4.4}}], "another_path": {"mechanism": "direct: no adduct of the new group was found to lie on the path", "points": ["the reactants' complex", {"point": "saddle 2", "what": "Between the two ends of its descents, Si2–F5 forms, Si2–O4 breaks, H17 moves from O7 to O4, H19 moves from O6 to O8 and H20 moves from F5 to O6.", "unstable_mode_per_cm": "178i", "that_mode_mostly_changes": ["Si2–F5", "O6–H20", "O7–H17", "F5–H20"], "free_energy_at_25_C_kJ_per_mol": {"ωB97M-V": 44.2, "PBE0-D3(BJ)": 49.4, "r²SCAN-D4": 49.8, "LC-ωPBE-D3(BJ)": 44.9, "ωB97M-V in C-PCM": 48.8}, "energy_without_thermal_terms_by_ωB97M-V_kJ_per_mol": -11.3, "centre": "Si2", "centre's_charge": 0.68, "centre's_neighbours": [{"atoms": "Si2–O4", "group": "OH₂, which leaves", "length_ang": 1.816, "bond_order": 0.52, "charge": -0.72, "hydrogen_bonds_accepted": 0}, {"atoms": "Si2–Ge1", "group": "GeH₃", "length_ang": 2.385, "bond_order": 0.98, "charge": 0.26, "angle_from_the_leaving_atom": 101}, {"atoms": "Si2–Ge3", "group": "GeH₃", "length_ang": 2.387, "bond_order": 0.98, "charge": 0.24, "angle_from_the_leaving_atom": 99}, {"atoms": "Si2–F5", "group": "FH", "length_ang": 2.353, "bond_order": 0.15, "charge": -0.57, "hydrogen_bonds_accepted": 0, "angle_from_the_leaving_atom": 178}, {"atoms": "Si2–H13", "group": "H", "length_ang": 1.476, "bond_order": 0.93, "charge": -0.13, "angle_from_the_leaving_atom": 99}], "other_changing_bonds": [{"atoms": "O4–H17", "length_ang": 1.105, "bond_order": 0.53}, {"atoms": "F5–H20", "length_ang": 1.115, "bond_order": 0.43}, {"atoms": "O6–H20", "length_ang": 1.238, "bond_order": 0.39}, {"atoms": "O7–H17", "length_ang": 1.341, "bond_order": 0.3}]}, "the products' complex"], "barrier_at_25_C_kJ_per_mol": {"ωB97M-V": 44.2, "PBE0-D3(BJ)": 49.4, "r²SCAN-D4": 49.8, "LC-ωPBE-D3(BJ)": 44.9, "ωB97M-V in C-PCM": 48.8}}, "net_reaction": {"about": "That bond's reaction with the neutral reagent, between separate molecules in the continuum with no explicit water, each at 1 mol/L but for water, which is pure. Against eight measured equilibria, ωB97M-V's net reactions are 28 kJ/mol (109%) too favourable for the four in which HF replaces a borate's OH, and 6 (47%) off on average for the rest. Against the NBS tables (Wagman et al., J. Phys. Chem. Ref. Data 11, Suppl. 2, 1982), ωB97M-V in SMD hydrates a lone HF 14 kJ/mol (43%) too weakly, and a water 4 kJ/mol (16%) too strongly, which by itself makes the side with HF too high.", "smiles": "F + O[SiH]([GeH3])[GeH3] >> F[SiH]([GeH3])[GeH3] + O", "free_energy_at_25_C_kJ_per_mol": {"ωB97M-V": -32.8, "PBE0-D3(BJ)": -29.9, "r²SCAN-D4": -32.7, "LC-ωPBE-D3(BJ)": -31.3, "CCSD(T)": -31.8, "ωB97M-V in C-PCM": -28.2}, "energy_without_thermal_terms_by_ωB97M-V_kJ_per_mol": -41.2}, "other_saddles_or_held_points": {"about": "These are the structures' own B3LYP-D4 energies, with no thermal terms, above the reactants' complex. None is on the paths above.", "list": [{"between": ["intermediate 1", "an adduct"], "is_a_saddle": true, "energy_kJ_per_mol": 53.3, "changing_bonds_ang": ["O–H 1.22", "O–H 1.20"]}, {"between": ["the reactants' complex", "an adduct"], "is_a_saddle": true, "energy_kJ_per_mol": 56.1, "changing_bonds_ang": ["Si–F 2.06", "F–H 1.35", "O–H 1.06"]}]}, "starts_in_the_search": 9494, "series": ["Si–OH, with H or GeH₃ on the centre, in which what changes is the number of GeH₃ groups on the centre", "SiH(GeH₃)₂–OH with each etchant"], "structures_ang": {"the separate cluster": ["O -0.888 0.195 2.021", "Si 0.234 -0.151 0.826", "Ge 0.859 1.815 -0.393", "Ge -0.575 -1.838 -0.672", "H -1.759 0.521 1.744", "H 1.406 -0.667 1.578", "H 1.937 1.473 -1.443", "H 1.424 2.909 0.540", "H -0.359 2.405 -1.136", "H -1.830 -1.343 -1.421", "H -0.950 -3.135 0.079", "H 0.502 -2.183 -1.724"], "the reactants' complex": ["Ge 2.577 1.648 -1.654", "Si 1.473 -0.351 -0.947", "Ge -0.567 -0.748 -2.139", "O 1.177 -0.208 0.706", "F -2.589 0.060 2.089", "O -2.072 -2.114 1.298", "O -0.530 1.504 1.588", "O -1.109 2.978 -0.415", "O 0.517 -2.486 1.987", "H 2.940 1.526 -3.148", "H 1.682 2.890 -1.477", "H 3.874 1.870 -0.848", "H 2.379 -1.515 -1.147", "H -1.585 0.388 -1.909", "H -1.230 -2.070 -1.690", "H -0.294 -0.846 -3.655", "H 0.989 -1.051 1.201", "H -2.364 -0.921 1.721", "H -1.129 -2.315 1.546", "H -2.097 -2.132 0.326", "H 0.176 0.837 1.263", "H -1.353 0.970 1.811", "H -0.762 2.111 0.785", "H -1.430 2.389 -1.120", "H -0.293 3.366 -0.774", "H 0.674 -2.485 2.946", "H 0.945 -3.293 1.657"], "saddle 1": ["Ge 2.375 0.008 -2.779", "Si 0.924 -0.201 -0.896", "Ge -1.167 -1.315 -1.207", "O 1.843 -1.380 0.127", "F -0.210 1.523 -2.043", "O -1.802 2.577 -0.668", "O 1.128 -1.673 2.439", "O -1.175 2.175 1.844", "O -1.305 -0.517 2.537", "H 3.457 -1.091 -2.739", "H 1.568 -0.136 -4.082", "H 3.068 1.384 -2.773", "H 0.954 0.870 0.114", "H -1.568 -1.313 -2.694", "H -1.065 -2.779 -0.725", "H -2.284 -0.619 -0.401", "H 1.537 -1.523 1.190", "H -1.886 -0.939 1.881", "H -1.572 2.402 0.302", "H -0.967 2.015 -1.403", "H -2.677 2.180 -0.818", "H 0.228 -1.252 2.532", "H 1.716 -1.194 3.046", "H -0.255 2.451 1.984", "H -1.199 1.223 2.097", "H 2.094 -2.240 -0.253", "H -1.759 -0.636 3.388"], "intermediate 1": ["Ge 0.296 -0.074 2.221", "Si 0.999 1.557 0.618", "Ge 0.727 1.325 -1.750", "O 2.782 -0.078 0.236", "F -0.185 2.756 0.885", "O -2.740 1.878 0.247", "O -1.107 -1.787 -1.323", "O -2.717 -0.648 0.211", "O 1.493 -2.380 -0.600", "H 0.022 -1.452 1.596", "H 1.394 -0.251 3.292", "H -0.995 0.393 2.931", "H 2.203 2.314 1.023", "H -0.771 1.371 -2.119", "H 1.409 2.529 -2.440", "H 1.335 0.037 -2.332", "H 3.306 -0.270 1.029", "H -1.879 2.283 0.483", "H 2.403 -0.946 -0.045", "H -2.671 0.395 0.211", "H -2.953 2.227 -0.633", "H -0.176 -1.957 -1.034", "H -1.037 -1.317 -2.169", "H -2.567 -0.957 1.122", "H -1.985 -1.085 -0.414", "H 1.478 -3.049 0.104", "H 1.935 -2.814 -1.348"], "held point 1": ["Ge 0.296 -0.074 2.221", "Si 0.999 1.557 0.618", "Ge 0.727 1.325 -1.750", "O 2.782 -0.078 0.236", "F -0.185 2.756 0.885", "O -2.740 1.878 0.247", "O -1.107 -1.787 -1.323", "O -2.717 -0.648 0.211", "O 1.493 -2.380 -0.600", "H 0.022 -1.452 1.596", "H 1.394 -0.251 3.292", "H -0.995 0.393 2.931", "H 2.203 2.314 1.023", "H -0.771 1.371 -2.119", "H 1.409 2.529 -2.440", "H 1.335 0.037 -2.332", "H 3.306 -0.270 1.029", "H -1.879 2.283 0.483", "H 2.403 -0.946 -0.045", "H -2.671 0.395 0.211", "H -2.953 2.227 -0.633", "H -0.176 -1.957 -1.034", "H -1.037 -1.317 -2.169", "H -2.567 -0.957 1.122", "H -1.985 -1.085 -0.414", "H 1.478 -3.049 0.104", "H 1.935 -2.814 -1.348"], "the products' complex": ["Ge -1.207 -1.346 0.948", "Si -0.218 -1.903 -1.165", "Ge 2.035 -2.704 -1.053", "O 1.256 0.389 -0.514", "F -1.117 -3.192 -1.705", "O -0.465 2.897 1.590", "O -2.729 1.249 -1.627", "O -0.465 2.255 -0.885", "O 1.449 0.970 2.148", "H -2.403 -2.287 1.209", "H -1.717 0.106 0.996", "H -0.192 -1.542 2.092", "H -0.436 -0.889 -2.221", "H 2.092 -4.210 -1.391", "H 2.605 -2.507 0.366", "H 2.944 -1.951 -2.046", "H 2.095 0.476 -0.993", "H -2.648 0.780 -2.474", "H -1.295 2.693 2.048", "H 0.186 2.230 1.916", "H -0.555 2.565 0.095", "H 1.467 0.537 0.441", "H -2.989 0.564 -0.989", "H -1.353 1.848 -1.179", "H 0.231 1.503 -0.841", "H 1.149 0.212 2.676", "H 2.280 1.258 2.559"], "saddle 2": ["Ge 2.425 -0.567 -2.686", "Si 0.986 -0.287 -0.805", "Ge -1.092 -1.460 -0.760", "O 1.869 -1.255 0.454", "F -0.205 1.012 -2.364", "O -1.672 2.489 -1.269", "O 0.837 -1.478 2.660", "O -1.097 2.557 1.286", "O -1.357 0.093 2.571", "H 3.641 -1.440 -2.310", "H 1.657 -1.256 -3.829", "H 2.930 0.801 -3.183", "H 1.024 1.035 -0.150", "H -1.425 -1.968 -2.176", "H -1.019 -2.669 0.195", "H -2.230 -0.531 -0.293", "H 1.419 -1.375 1.456", "H -2.063 -0.368 2.087", "H -1.465 2.493 -0.277", "H -0.910 1.707 -1.852", "H -2.587 2.175 -1.358", "H 0.552 -2.394 2.811", "H 0.006 -0.927 2.663", "H -0.170 2.824 1.387", "H -1.161 1.681 1.735", "H 2.831 -1.138 0.549", "H -1.724 0.249 3.457"]}, "run_times": ["search by a learned potential (OrbMol-v2) plus a model of solvation (27 atoms): 667 s on 32 vCPUs (AMD EPYC).", "convergence of saddles, with the descents to their ends, by B3LYP-D4 in C-PCM water, in PySCF, 5 runs (27 atoms): 357 to 896 s each on 8 vCPUs (AMD EPYC, Intel Xeon).", "relaxation of the lowest candidates by B3LYP-D4 in C-PCM water, in PySCF, 3 runs (27 atoms): 514 to 998 s each on 8 vCPUs (AMD EPYC, Intel Xeon).", "vibrations by B3LYP-D4 in C-PCM water, in PySCF, 5 runs (27 atoms): 732 to 1,189 s each on 16 vCPUs (AMD EPYC, Intel Xeon).", "def2-TZVPD single points in PySCF, in four functionals in SMD water, and in ωB97M-V also in C-PCM and a vacuum, 12 runs (2 to 27 atoms): 11 to 1,132 s each on 4 vCPUs (AMD EPYC, Intel Xeon).", "search by a learned potential (OrbMol-v2) plus a model of solvation, 5 runs (11 to 27 atoms): 18 to 768 s each on 16 vCPUs (AMD EPYC, Intel Xeon).", "relaxed scan of a bond by B3LYP-D4 in C-PCM water, in PySCF (27 atoms): 79 s on 8 vCPUs (Intel Xeon).", "relaxation of the lowest candidates by B3LYP-D4 in C-PCM water, in PySCF, 9 runs (2 to 15 atoms): 12 to 165 s each on 4 vCPUs (AMD EPYC, Intel Xeon).", "vibrations by B3LYP-D4 in C-PCM water, in PySCF, 5 runs (2 to 15 atoms): 7 to 311 s each on 4 vCPUs (AMD EPYC).", "search by a learned potential (OrbMol-v2) plus a model of solvation, 2 runs (2 to 3 atoms): 10 to 11 s each on 4 vCPUs (AMD EPYC)."]}